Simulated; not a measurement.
{"formula": "Cs2NaMnF6", "space_group": "C2/m", "property": "relaxed structure and formation energy", "method": {"name": "r²SCAN+U (U = 1.7 eV on Mn)", "program": "dft", "known_error": "On oxides and halides with a U in our tests, it missed measured formation enthalpies by 0.03 eV per atom and volumes by 1% on average. Its competing phases and elements may have used any of our builds. Put on one zero, their energies agreed within 0.13 meV per atom in nine of ten, but about one magnetic run in fifty ended in another state."}, "notes": ["A learned potential took the relaxation's first steps, and DFT finished it. No distortion of lower symmetry was looked for, except any that an order of spins or orbitals brings, so the crystal may be unstable against one.", "The hull is built from a list of measured and predicted phases of these elements, in the same method. Most of those were relaxed by a learned potential and then loosely by DFT, which in a few left the potential's cell as it was.", "The energies of the metals with a U, and of O₂, F₂ and Cl₂, each have a shift that is fitted to measured formation enthalpies.", "In our tests on fluorides of Cr and Co, the method favoured the metal's higher valence by about 0.2 eV per metal atom, which bears on the energy above the hull.", "A label such as Cs1 counts that element's sites, in the structure's order.", "The formation energy is relative to bcc Cs, bcc Na, Mn's fitted energy and F₂'s fitted energy.", "In our tests on five chlorides and bromides, the gap in r²SCAN with a U was up to 1.5 eV too narrow. We have tested no fluoride, whose gap may be several eV too narrow.", "r²SCAN+U can choose the wrong magnetic order, or give one to a crystal that really has none.", "With a U, an order of the d orbitals can distort a crystal far more than it really does."], "caution": "Some of these results are doubtful; see the notes after them.", "structure": {"cell": {"a": 11.012, "b": 6.161, "c": 10.757, "beta": 109.4}, "sites": [["Cs", "4i", 0.1358, 0, 0.383], ["Cs", "4i", 0.2778, 0, 0.8484], ["Na", "4i", 0.4114, 0, 0.2107], ["Mn", "2a", 0, 0, 0], ["Mn", "2d", 0, 0.5, 0.5], ["F", "4i", 0.1986, 0, 0.112], ["F", "4i", 0.3894, 0, 0.6253], ["F", "8j", 0.032, 0.2166, 0.8921], ["F", "8j", 0.1021, 0.2878, 0.6116]], "relaxed_in": "r²SCAN+U (U = 1.7 eV on Mn)", "before_relaxation": {"source": "a calculated one from the Materials Project", "space_group": "R-3m", "cell": {"a": 6.375, "c": 31.252}, "sites": [["Cs", "6c", 0, 0, 0.1268], ["Cs", "6c", 0, 0, 0.2844], ["Na", "6c", 0, 0, 0.4036], ["Mn", "3a", 0, 0, 0], ["Mn", "3b", 0, 0, 0.5], ["F", "18h", 0.1421, 0.8579, 0.4624], ["F", "18h", 0.15, 0.85, 0.0367]]}}, "values": {"formation_energy_eV_per_atom": -3.008, "energy_above_hull_meV_per_atom": 0, "band_gap_eV": 1.64, "gap_is_direct": true, "least_direct_gap_eV": 1.64, "density_g_per_cm3": 4.42, "volume_Å3_per_atom": 17.21, "magnetic_order": "ferromagnetic", "kind_of_order_is_decided_in_this_method": false, "net_moment_μB_per_formula_unit": 4.0, "dimensions_of_bonding": 3, "is_polar": false, "nearest_neighbours_Å": {"Mn–F": 1.88, "Na–F": 2.23, "Cs–F": 3.04}, "neighbours": {"Cs1": "12 F at 3.09 to 3.21 Å [CsF₁₂ anticuboctahedron]", "Cs2": "12 F at 3.04 to 3.37 Å [CsF₁₂ cuboctahedron]", "Na": "6 F at 2.23 to 2.36 Å [NaF₆ octahedron, angles 67 to 101°]", "Mn1": "6 F (4 at 1.88 and 2 at 2.12 Å) [MnF₆ octahedron, uneven bonds]", "Mn2": "6 F (4 at 1.88 and 2 at 2.09 Å) [MnF₆ octahedron, uneven bonds, angles 87 to 93°]", "F1 and F2": "1 Mn at 2.09 to 2.12 Å, 1 Na at 2.23 to 2.31 Å and 4 Cs at 3.04 to 3.23 Å", "F3 and F4": "1 Mn at 1.88 Å, 1 Na at 2.26 to 2.36 Å and 4 Cs at 3.15 to 3.37 Å"}, "shortest_distances_of_other_pairs_Å": {"Na–Mn": 2.94, "Cs–Na": 3.65, "Cs–Mn": 3.78}, "lowest_mixture_of_other_formulas": [{"formula": "Cs2MnF5", "space_group": "P4/mmm", "share_of_atoms": 0.8, "formation_energy_eV_per_atom": -3.012, "structure_is_from": "the Materials Project"}, {"formula": "NaF", "space_group": "Fm-3m", "share_of_atoms": 0.2, "formation_energy_eV_per_atom": -2.962, "structure_is_from": "the Materials Project"}], "energy_above_that_mixture_meV_per_atom": -6}, "notes_on_the_results": {"notes": ["Another state ties with parallel spins, which are shown by convention.", "The lowest orders that were compared lie within 1 meV per magnetic atom of each other, so in this method the crystal would order only below about 10 K, if at all, unless other pairs of spins couple more strongly.", "The crystal's relaxation began in space group R-3m with 20 atoms in the primitive cell, and didn't keep that symmetry.", "Through its 6 F, Na shares a face with 1 Mn, and corners with 3 Mn. Through its 6 F, Mn1 shares corners with 6 Na. Through its 6 F, Mn2 shares faces with 2 Na. That count leaves out Cs.", "Another structure of this formula, one from the Materials Project in space group I4/mmm, is level with the crystal, and its volume is about 4% smaller.", "The magnetic order is undecided, since the lowest states are too close to rank with confidence.", "Occupations of the d shells' natural orbitals, out of 1 for each spin, with U = 1.7 eV on Mn: Mn1, majority 1.00 × 2, 0.99 × 2, 0.34 and minority 0.21, 0.14, 0.08, 0.06 × 2; Mn2, majority 1.00 × 2, 0.99 × 2, 0.35 and minority 0.21, 0.14, 0.08, 0.07, 0.06.", "The electrons with a U may settle in several states, and this is the lowest that a search found in this cell. The orbitals with a U have less symmetry than the starting structure, and the atoms were free to follow.", "The band gap is direct, at the zone-boundary point k = (0.5, 0.5, −0.5). Both edges of the gap belong to the majority spin. The valence bands are as high at Γ, to within 0.01 eV. Here k is in the reciprocal axes of the conventional cell."]}, "run_times": {"relaxation_and_ground_state": ["r²SCAN+U single point (20 atoms, 32 k-points, spin-polarised): 40 s on 4 vCPUs (AMD EPYC).", "r²SCAN+U search for the lowest filling of the orbitals, 3 runs (20 atoms, spin-polarised, light settings): from 19 s (15 k-points) to 3.9 min (16 k-points) on 4 vCPUs (AMD EPYC), summing to 5.5 min.", "r²SCAN+U single point, 13 runs (20 atoms, spin-polarised): from 13 s (18 k-points, light settings) to 33 s (32 k-points) on 4 vCPUs (AMD EPYC), summing to 4.7 min.", "r²SCAN+U single point, 9 runs (spin-polarised): from 11 s (40 atoms, 18 k-points, light settings) to 36 s (40 atoms, 54 k-points) on 16 vCPUs (AMD EPYC), summing to 2.9 min.", "r²SCAN+U relaxation, 4 runs (20 atoms, spin-polarised): from 19 s (108 k-points, 2 steps) to 30 s (64 k-points, 5 steps) on 16 vCPUs (AMD EPYC), summing to 1.7 min.", "r²SCAN+U single point with band energies, 2 runs (20 atoms, 108 k-points, spin-polarised): 23 s (bands at 45 k-points) and 34 s (bands at 78 k-points) on 16 vCPUs (AMD EPYC).", "Together these used 2.2 vCPU-hours."]}}